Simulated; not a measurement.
{"formula": "CuMn2Br6", "space_group": "Ibam", "property": "magnetic ground state among collinear orders", "method": {"name": "r²SCAN+U+rVV10 (U = 1.7 eV on Mn)", "program": "dft", "known_error": "On oxides and halides with a U in our tests, it told rightly whether a magnet has a net moment or is an antiferromagnet in 158 of 184, missed measured ordered moments by 0.3 μB on average, and gave an order to 10 of 11 that really have none. Its competing phases and elements may have used any of our builds. Put on one zero, their energies agreed within 0.13 meV per atom in nine of ten, but about one magnetic run in fifty ended in another state."}, "notes": ["The moments are spins alone, and a site's is that within a sphere whose radius is about 0.4 of its atom's shortest bond.", "A label such as Br2 counts that element's sites, in the structure's order.", "r²SCAN binds monovalent Cu in halides too weakly against divalent Cu and the metal, by 0.3 to 0.5 eV for each Cu atom in our tests against measurement. So it makes the real CuCl, CuBr and CuI unstable, and halides with less Cu too stable."], "caution": "Some of these results are doubtful; see the notes after them.", "structure": {"cell": {"a": 6.631, "b": 13.614, "c": 11.873}, "sites": [["Cu", "4a", 0, 0, 0.25], ["Mn", "8j", 0.0857, 0.1796, 0], ["Br", "8j", 0.2138, 0.355, 0], ["Br", "16k", 0.2434, 0.1117, 0.1753]], "relaxed_in": "r²SCAN+U+rVV10 (U = 1.7 eV on Mn)", "starting_structure": "a calculated one from the Alexandria database"}, "values": {"magnetic_order": "antiferromagnetic", "kind_of_order_is_decided_in_this_method": true, "net_moment_μB_per_formula_unit": 0.0, "site_moments_μB": {"Cu": [0.47, -0.47], "Mn": [4.39, -4.39], "Br2": [0.05, -0.05]}, "list_of_orders": [{"order": "the ground state's order (spins opposed in all of the Mn–Mn pairs at 3.85 Å, none at 5.00 Å and none at 6.04 Å)", "energy_meV_per_magnetic_atom": -19.0}, {"order": "parallel spins on Mn with Cu opposed", "energy_meV_per_magnetic_atom": 0}, {"order": "spins opposed in half of the Mn–Mn pairs at 3.85 Å, half at 5.00 Å and half at 6.04 Å", "energy_meV_per_magnetic_atom": 11.2}, {"order": "spins opposed in all of the Mn–Mn pairs at 3.85 Å, all at 5.00 Å and all at 6.04 Å", "energy_meV_per_magnetic_atom": 21}]}, "ground_state": {"method": "r²SCAN+U+rVV10", "program": "dft", "energy_above_hull_meV_per_atom": 106}, "notes_on_the_results": {"notes": ["By their coarse meshes of k-points, the list's energies can be several meV off.", "The crystal's relaxation moved far from the starting structure.", "The crystal's relaxation began in space group C2/c with 18 atoms in the primitive cell, and ended within 0.03 Å of the higher symmetry of space group Ibam.", "Spins are opposed in all of the Mn–Mn pairs at 3.83 Å and in none at 5.02 Å. The spins form (010) layers 1.9 to 4.9 Å apart, two up and two down.", "This is the lowest state found from 30 collinear starts. The list's distances and energies, per Mn, are from rougher runs with fewer k-points, on the structure relaxed from parallel spins. With the two compared states relaxed and with the full k-points, this state lies 19.7 meV per Mn below the state whose large Mn spins are parallel. The list leaves out further states, from +21 up.", "The crystal has moments on Cu, which has no U, and in our tests on such compounds the gap in r²SCAN+U+rVV10 was typically a third of HSE06's."]}}